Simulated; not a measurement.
{"formula": "BS2", "space_group": "P2_1/c", "property": "point defect", "of": {"defect": "Br on S's site", "site": ["S", "4e", 0.245, 0.0329, 0.2728]}, "method": {"name": "HSE06 supercell at one k-point, with the atoms held where r²SCAN+rVV10 left them after a search in PBEsol, and corrected for its size", "program": "VASP 6.6.1, with our DFT code for the band gap and the permittivities, and pydefect 0.10.1 for the correction"}, "notes": ["Charges from +1 to −1 were calculated, in a supercell of 72 atoms whose images lie 10.5 Å apart. There, at one mean-value k-point, away from Γ, VASP relaxed 14 defect structures with PBEsol, and then, with r²SCAN+rVV10, the best at each charge that the defect held. A relaxation stops, often at its first step in the second functional, once it is predicted to gain under 4 meV more in the first or 8 meV in the second, and that gain is counted. One that runs out of steps may have up to 50 meV left. The size correction (after Kumagai and Oba) uses a static permittivity of 2.9 to 6.7 by axis. Of three sites it is on the one that is lowest at a charge of +1, by 0.11 and 0.16 eV in PBEsol. Its other charges were started only there, and on another site its levels may differ. Of the four sites that S has, only three were calculated.", "Only the nearest neighbours are listed, so longer bonds may be left out.", "The remaining notes are on the crystal's structure and ground state.", "The gap in r²SCAN+rVV10 is typically 20 to 30% too narrow, by our tests."], "caution": "Some of these results are doubtful; see the notes after them.", "structure": {"cell": {"a": 6.806, "b": 10.544, "c": 7.683, "beta": 117.68}, "sites": [["B", "4e", 0.02, 0.1344, 0.2516], ["B", "4e", 0.1728, 0.6334, 0.7655], ["S", "4e", 0.0832, 0.1977, 0.759], ["S", "4e", 0.2451, 0.5857, 0.2753], ["S", "4e", 0.245, 0.0329, 0.2728], ["S", "4e", 0.3886, 0.7393, 0.7845]], "relaxed_in": "r²SCAN+rVV10", "starting_structure": "a calculated one from the Materials Cloud three-dimensional crystals database, as copied in the data set Massive Atomic Diversity"}, "values": {"host_band_gap_eV": 3.27, "stable_charges": [1, 0, -1], "transition_levels": [{"charges": "+1/0", "above_valence_band_eV": 1.2, "below_conduction_band_eV": 2.06}, {"charges": "0/-1", "above_valence_band_eV": 1.68, "below_conduction_band_eV": 1.59}]}, "ground_state": {"method": "r²SCAN+rVV10", "program": "our DFT code", "energy_above_hull_meV_per_atom": 0, "magnetic_order": "none"}, "notes_on_the_results": {"notes": ["VASP then ran HSE06 on three of the defect's structures and on the perfect cell, with the atoms held. Those are the states that were stable in r²SCAN or might become so, and the hybrid hasn't tested any other charge. The valence-band top is the perfect cell's highest level, moved by r²SCAN's step from its k-point to the true top, and the gap of 3.3 eV is HSE06's by our DFT code.", "As the Fermi level rises through the gap, the defect's charge goes from +1 to 0, then −1. (+1/0) lies 1.20 eV above the valence-band top and 2.06 eV below the conduction-band bottom. (0/−1) lies 1.68 eV above the valence-band top and 1.59 eV below the conduction-band bottom.", "Counting from the valence-band top, the study from r²SCAN+rVV10's energies, in the same gap, has (+1/0) at 1.08 eV; (0/−1) at 1.67 eV.", "At a charge of +1, it has 2 B at 2.01 Å, where S had 2 B at 1.81 Å. At a charge of 0, with one unpaired electron and 71% of the atoms' spin on one S, it has 1 B at 1.91 Å, where S had 2 B at 1.81 Å (of which 1 B is now 3.31 Å away), and one B atom has moved 1.6 Å away from the defect's site. At a charge of −1, it has 1 B at 1.90 Å, where S had 2 B at 1.81 Å (of which 1 B is now 3.27 Å away), and one B atom has moved 1.6 Å away from the defect's site.", "HSE06 often makes so wide a gap too narrow, by a few tenths of an eV or, in the widest, by over 2 eV, so levels may lie further from one edge or both than is given, and one just inside the true gap may be missed."], "on_the_method": {"known_error": "Twenty donors' levels were 0.13 eV from measured ones on average, but the eight deeper than 0.1 eV were 0.3 off and the worst 1.2."}}, "run_times": {"this_property": ["Our DFT code, r²SCAN single point (24 atoms, 24 k-points): 14 s on 4 vCPUs (AMD EPYC).", "Our DFT code, r²SCAN single point (24 atoms, 90 k-points): 12 s on 16 vCPUs (AMD EPYC).", "Our DFT code, r²SCAN single point with band energies, 3 runs (24 atoms, 24 k-points): from 9 s (bands at 43 k-points) to 16 s (bands at 73 k-points) on 16 vCPUs (AMD EPYC), summing to 35 s.", "Our DFT code, HSE06 single point with band energies (24 atoms, 24 k-points, bands at 3 k-points): 82 s on 32 vCPUs (AMD EPYC).", "Our DFT code, r²SCAN single point with band energies (24 atoms, 48 k-points, bands at 4 k-points): 9 s on 16 vCPUs (AMD EPYC).", "Our DFT code, r²SCAN DFPT Γ-point phonons, permittivity and Born charges with their ground state (24 atoms, 32 k-points, further k-points of its own for the field's response): 64 s on 16 vCPUs (AMD EPYC).", "pydefect, finite-size charge corrections, 15 runs: 2 to 4 s each on 4 vCPUs (AMD EPYC), summing to 40 s.", "Its runs, timed or not, include those on the perfect crystal, and the semilocal search for the defect's structures."]}}